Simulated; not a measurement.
{"formula": "AgGaI3Br", "space_group": "P1", "property": "refractive index and optical absorption", "method": {"name": "r²SCAN with spin–orbit coupling, by independent particles, with the shift that would give HSE06's gap without the coupling, and without excitons, local fields or phonons", "program": "dft", "known_error": "In our tests it missed 15 measured gaps of compounds of Tl, Pb or Bi by 0.4 eV on average, mostly too low, and eight refractive indices were 4% too high."}, "notes": ["Each transition is smeared by 0.1 eV, which limits how well an onset is placed.", "The onsets share the error of HSE06's gap. In our tests on 80 compounds of Cu or Ag, HSE06 missed the measured gap by 0.35 eV on average, and was usually too narrow.", "The remaining notes are on the crystal's structure and ground state.", "r²SCAN+rVV10 puts Cu's and Ag's filled d levels too high, so such a compound's gap is typically 1 to 2 eV too narrow, and can close.", "With spin–orbit coupling a gap in r²SCAN+rVV10 is usually too narrow, so it needn't be nearer the real one than the gap without."], "values": {"refractive_index_at_long_wavelengths": 2.06, "electronic_permittivity": 4.24, "refractive_index_at_589_nm": 2.15, "refractive_index_at_589_nm_by_polarisation": {"at 15° from c": 2.11, "at 46° from b": 2.16, "at 55° from a": 2.18}, "birefringence_at_long_wavelengths": 0.055, "birefringence_at_589_nm": 0.07, "abbe_number": 16, "onset_of_direct_absorption_at_1_per_μm_eV": 3.33, "onset_above_band_gap_eV": 0.07, "onset_of_direct_absorption_at_10_per_μm_eV": 3.69, "direct_absorption_at_589_nm_per_μm": 0, "efficiency_of_an_ideal_solar_cell_0.5_μm_thick_by_direct_absorption_percent": 2.1}, "structure": {"cell": {"a": 6.193, "b": 6.215, "c": 7.184, "alpha": 64.14, "beta": 64.51, "gamma": 88.51}, "sites": [["Ag", "1a", 0, 0, 0], ["Ga", "1a", 0.7571, 0.2561, 0.5003], ["I", "1a", 0.1452, 0.1595, 0.2463], ["I", "1a", 0.4216, 0.8725, 0.7406], ["I", "1a", 0.6103, 0.6028, 0.2541], ["Br", "1a", 0.8457, 0.3733, 0.7358]], "relaxed_in": "r²SCAN+rVV10", "starting_structure": "a calculated one from the Open Quantum Materials Database"}, "ground_state": {"method": "r²SCAN+rVV10", "program": "dft", "energy_above_hull_meV_per_atom": 2, "magnetic_order": "none"}, "notes_on_the_results": {"notes": ["Every transition is moved up by 0.69 eV, which without the coupling would make the least direct gap 3.49 eV, as in HSE06. The coupling narrows r²SCAN's least direct gap by 0.21 eV, to 2.59 eV, which the shift makes 3.28 eV. It narrows r²SCAN's band gap by 0.21 eV, and the same change turns the 3.47 eV in HSE06 into 3.26 eV.", "Some polarisation reaches 1 per μm at 3.30 eV, and at 3.39 eV all of them do, a spread of 0.08 eV. The first polarisation lies at 53° from c and the last at 30° from a, 88° apart.", "Up to 10 eV, the mean ε₂, smoothed by 0.1 eV, has peaks of 5.9 at 7.5 eV and 5.9 at 8.5 eV.", "Without the coupling, by the same functional and shift, absorption would reach 1 per μm at 3.54 eV, which is 0.07 eV above its band gap of 3.47 eV; the spread between polarisations would be 0.12 eV; the index at 589 nm would be 2.14; the Abbe number would be 16.8; a film's efficiency would be 1.1%."]}, "run_times": {"this_property": ["r²SCAN single point, 2 runs (6 atoms): 14 s (48 k-points) and 36 s (180 k-points) on 4 vCPUs (AMD EPYC).", "r²SCAN single point with band energies (6 atoms, 48 k-points, bands at 196 k-points): 15 s on 16 vCPUs (AMD EPYC).", "r²SCAN single point with band energies (6 atoms, 48 k-points, bands at 31 k-points): 18 s on 4 vCPUs (AMD EPYC).", "HSE06 single point with band energies (6 atoms, 48 k-points, bands at 5 k-points): 49 s on 16 vCPUs (Intel Xeon).", "r²SCAN+SOC single point with band energies (6 atoms, 48 k-points, with a search for the band edges over many further k-points): 18 s on 16 vCPUs (AMD EPYC).", "r²SCAN+SOC single point with independent-particle optics (6 atoms, 150 k-points, 1,200-point k-mesh for the optics, 166 bands): 7.9 min on 16 vCPUs (AMD EPYC).", "r²SCAN single point with independent-particle optics (6 atoms, 150 k-points, 1,200-point k-mesh for the optics, 83 bands): 85 s on 16 vCPUs (AMD EPYC).", "r²SCAN single point with independent-particle optics (6 atoms, 96 k-points, 48-point k-mesh for the optics, 83 bands, k·p interpolation between the k-points): 60 s on 4 vCPUs (AMD EPYC).", "Together these used 3.0 vCPU-hours."]}}